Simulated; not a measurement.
{"formula": "SrMo6Te8", "space_group": "R-3", "property": "relaxed structure and formation energy", "method": {"name": "r²SCAN+rVV10", "program": "dft"}, "notes": ["A learned potential took the relaxation's first steps, and DFT finished it. No distortion of lower symmetry was looked for, except any that an order of spins or orbitals brings, so the crystal may be unstable against one.", "The values with spin–orbit coupling rest on a further run, with no atom moved. All the others leave it out.", "The hull is built from a list of measured and predicted phases of these elements, in the same method. Most of those were relaxed by a learned potential and then loosely by DFT, which in a few left the potential's cell as it was.", "In our tests the cohesive energies of 22 transition metals missed by 0.4 eV per atom on average, and a compound carries its elements' errors in proportion.", "The states at the Fermi level are averaged over about 0.1 eV.", "A label such as Te1 counts that element's sites, in the structure's order.", "The formation energy is relative to fcc Sr (ferromagnetic in r²SCAN+rVV10, unlike the real metal; the moments lower that metal by about 8 meV per Sr atom), bcc Mo and trigonal Te.", "Our list of phases has no other structure of this formula, so none was compared."], "values": {"formation_energy_eV_per_atom": -0.49, "energy_above_hull_meV_per_atom": 26, "cohesive_energy_eV_per_atom": 4.36, "band_gap_eV": 0.0, "states_at_fermi_level_per_eV_per_atom": 0.44, "unenhanced_sommerfeld_coefficient_mJ_per_K2_per_mol_of_atoms": 1.04, "density_g_per_cm3": 7.3, "volume_Å3_per_atom": 25.53, "magnetic_order": "none", "formation_energy_with_spin_orbit_eV_per_atom": -0.484, "band_gap_with_spin_orbit_eV": 0.0, "states_at_fermi_level_with_spin_orbit_per_eV_per_atom": 0.31, "dimensions_of_bonding": 3, "is_polar": false, "nearest_neighbours_Å": {"Mo–Mo": 2.69, "Mo–Te": 2.69, "Sr–Te": 3.14}, "neighbours": {"Sr": "8 Te (2 at 3.14 and 6 at 3.44 Å) [SrTe₈ cube]", "Mo": "4 Mo (2 at 2.69 and 2 at 2.71 Å) and 5 Te at 2.69 to 2.98 Å", "Te1": "3 Mo at 2.69 Å and 1 Sr at 3.14 Å", "Te2": "4 Mo at 2.76 to 2.98 Å and 1 Sr at 3.44 Å"}, "lowest_mixture_of_other_formulas": [{"formula": "Mo3Te4", "space_group": "R-3", "share_of_atoms": 0.622, "formation_energy_eV_per_atom": -0.291, "structure_is_from": "the Materials Project"}, {"formula": "SrMo6Te6", "space_group": "P-6", "share_of_atoms": 0.289, "formation_energy_eV_per_atom": -0.53, "structure_is_by_analogy": true}, {"formula": "SrTe", "space_group": "Fm-3m", "share_of_atoms": 0.089, "formation_energy_eV_per_atom": -2.04, "structure_is_from": "the Materials Project"}], "energy_above_that_mixture_meV_per_atom": 26}, "structure": {"cell": {"a": 10.142, "c": 12.895}, "sites": [["Sr", "3a", 0, 0, 0], ["Mo", "18f", 0.0096, 0.1575, 0.4138], ["Te", "6c", 0, 0, 0.2433], ["Te", "18f", 0.0012, 0.3604, 0.2497]], "relaxed_in": "r²SCAN+rVV10", "before_relaxation": {"source": "a guess, made by putting other elements into another crystal's structure, and relaxing or resizing it with learned potentials", "space_group": "R-3", "cell": {"a": 10.296, "c": 12.872}, "sites": [["Sr", "3a", 0, 0, 0], ["Mo", "18f", 0.0098, 0.1555, 0.4141], ["Te", "6c", 0, 0, 0.2433], ["Te", "18f", 0.0042, 0.3651, 0.2512]]}}, "notes_on_the_results": {"notes": ["Through its 8 Te, Sr shares edges with 6 Mo, and corners with 18 Mo. Through its 5 Te, Mo shares edges with 1 Sr and 5 Mo, and corners with 3 Sr and 4 Mo (Mo–Te–Mo 123 to 137°).", "The relaxed crystal is itself among the listed phases, one built by analogy with a form of SrMo₆S₈.", "No lower state came from starting with parallel or opposed spins."], "on_the_method": {"known_error": "On compounds with a large volume per atom in our tests, it missed measured formation enthalpies by 0.06 eV per atom and volumes by 1.7% on average. Its competing phases and elements may have used any of our builds. Put on one zero, their energies agreed within 0.13 meV per atom in nine of ten, but about one magnetic run in fifty ended in another state."}}, "run_times": {"relaxation_and_ground_state": ["The learned potential PET-MAD, first guess at the structure, which DFT may not use (15 atoms): 15 s on 4 vCPUs (AMD EPYC).", "r²SCAN+rVV10 single point (15 atoms, 3×3×3 k-mesh, spin-polarised): 36 s on 4 vCPUs (Intel Xeon).", "r²SCAN+rVV10 single point, 11 runs: from 5 s (15 atoms, 108 k-points, light settings) to 60 s (15 atoms, 108 k-points, spin-polarised, light settings) on 16 vCPUs, summing to 3.1 min.", "r²SCAN+rVV10 relaxation (15 atoms, 108 k-points, 6 steps): 8 s on 16 vCPUs (AMD EPYC).", "r²SCAN+rVV10 single point with band energies (15 atoms, 112 k-points, bands at 112 k-points): 20 s on 16 vCPUs (AMD EPYC).", "r²SCAN+rVV10 single point with density of states (15 atoms, 54 k-points, 432-point k-mesh for the density of states): 13 s on 16 vCPUs (AMD EPYC).", "r²SCAN+rVV10+SOC single point with density of states (15 atoms, 54 k-points, 432-point k-mesh for the density of states): 7.1 min on 16 vCPUs (Intel Xeon).", "Together these used 3.0 vCPU-hours."]}}